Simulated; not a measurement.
{"formula": "K2Pb3(CO3)3F2", "space_group": "P6_3/mmc", "property": "electronic permittivity and Born charges", "method": {"name": "HSE06 perturbation theory, with the ions held, on the structure from r²SCAN+rVV10", "program": "dft", "known_error": "In our tests of HSE06 on 19 crystals without moments, the electronic permittivity was typically 2% from the measured one, and at worst 35% too low."}, "notes": ["The indices and the reflectance, at normal incidence, hold well below the gap and above the vibrations, and the polarisability is by Clausius and Mossotti's relation. A single permittivity is a mean over directions, and the single index and the reflectance follow from the mean electronic permittivity. The principal indices are listed lowest first, and the birefringence is their spread.", "Tensors have x along a and y in the plane of a and b, and a Born tensor is that of the atom at its site's listed position, with a row for each direction of the field. An element's sites are numbered in the structure's order.", "The structure's stability wasn't tested in HSE06.", "The values leave out spin–orbit coupling.", "The remaining notes are on the crystal's structure and ground state.", "The gap in r²SCAN+rVV10 is typically 20 to 30% too narrow, by our tests.", "With spin–orbit coupling a gap in r²SCAN+rVV10 is usually too narrow, so it needn't be nearer the real one than the gap without."], "caution": "The crystal's structure or ground state is in some doubt; see the notes after the results.", "values": {"electronic_permittivity": 3.24, "refractive_index": 1.8, "principal_refractive_indices": [1.657, 1.866, 1.866], "birefringence": 0.21, "reflectance_below_the_gap": 0.082, "electronic_polarisability_Å3_per_formula_unit": 28.2, "electronic_permittivity_tensor": [[3.48, 0, 0], [0, 3.48, 0], [0, 0, 2.74]], "born_charges_e": [{"site": "K", "mean": 1.29, "tensor": [[1.21, 0, 0], [0, 1.21, 0], [0, 0, 1.45]]}, {"site": "Pb1", "mean": 3.48, "tensor": [[3.57, 0, 0], [0, 3.57, 0], [0, 0, 3.28]]}, {"site": "Pb2", "mean": 3.42, "tensor": [[3.75, 0, 0], [0, 3.75, 0], [0, 0, 2.75]]}, {"site": "C1", "mean": 1.98, "tensor": [[2.82, 0, 0], [0, 2.82, 0], [0, 0, 0.29]]}, {"site": "C2", "mean": 2.03, "tensor": [[2.96, 0, 0], [0, 2.96, 0], [0, 0, 0.17]]}, {"site": "O1", "mean": -1.73, "tensor": [[-2.35, 0, 0], [0, -2.25, 0], [0, 0, -0.58]]}, {"site": "O2", "mean": -1.78, "tensor": [[-2.19, 0, 0], [0, -2.44, 0.13], [0, 0.04, -0.72]]}, {"site": "F", "mean": -1.52, "tensor": [[-0.71, 0, 0], [0, -0.71, 0], [0, 0, -3.14]]}]}, "structure": {"cell": {"a": 5.272, "c": 23.001}, "sites": [["K", "4f", "1/3", "2/3", 0.6533], ["Pb", "2c", "1/3", "2/3", 0.25], ["Pb", "4f", "1/3", "2/3", 0.0463], ["C", "2b", 0, 0, 0.25], ["C", "4e", 0, 0, 0.0649], ["O", "6h", 0.8589, 0.7178, 0.25], ["O", "12k", 0.1411, 0.2822, 0.5646], ["F", "4f", "1/3", "2/3", 0.1451]], "relaxed_in": "r²SCAN+rVV10", "starting_structure": "a measured one from the Crystallography Open Database"}, "ground_state": {"method": "r²SCAN+rVV10", "program": "dft", "energy_above_hull_meV_per_atom": 2, "magnetic_order": "none"}, "notes_on_the_results": {"notes": ["The remaining notes are on the crystal's structure and ground state.", "The ground state's band edges weren't searched for again with spin–orbit coupling, so its gap with that may be too wide."]}, "run_times": {"this_property": ["HSE06 single point (38 atoms, 9 k-points): 18 s on 16 vCPUs (AMD EPYC).", "HSE06 DFPT permittivity and Born charges with their ground state (38 atoms, 9 k-points, further k-points of its own for the field's response): 1.7 min on 32 vCPUs (AMD EPYC).", "Together these used 58 vCPU-minutes."]}}